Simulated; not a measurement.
{"formula": "MnO", "space_group": "R-3m", "property": "the optical frequencies, with the atoms that move in each", "method": {"name": "lattice dynamics at Γ, starting from the crystal as relaxed in AM05", "program": "VASP 6.6.1", "run_in": "AM05", "as_run": ["VASP calculated the vibrations at Γ from displacements in AM05, for the relaxed crystal, in its magnetic order."], "in_general": "The harmonic frequencies at the zone centre of the primitive cell are calculated in the ground state's own method and magnetic order, for a metal or an insulator. They leave out the longitudinal shift, anharmonicity and the rest of the zone, so they can't show that a crystal is stable. Against 15 or more crystals' measurements, r²SCAN's and HSE06's highest frequency was typically 2 or 3% off, more if soft. Our DFT code gives the force constants, or VASP the forces on displaced atoms, from which our own scripts take them. The scripts impose the crystal's symmetry and the acoustic sum rule, and find the modes."}, "notes": ["VASP calculated the vibrations at Γ from displacements in AM05, for the relaxed crystal, in its magnetic order."], "caution": "Some of these results are doubtful; see the notes after them.", "structure": {"cell": {"a": 3.145, "c": 7.303}, "sites": [["Mn", "3a", 0, 0, 0], ["O", "3b", 0, 0, 0.5]], "relaxed_in": "AM05", "starting_structure": "a measured one from the Crystallography Open Database"}, "values": {"lowest_optical_vibration_at_Γ_in_cm⁻¹": -38, "highest_vibration_at_Γ_without_the_longitudinal_shift_in_cm⁻¹": 278}, "notes_on_the_results": {"notes": ["Optical vibrations at Γ in cm⁻¹, each with the element that has the largest share of its kinetic energy: 38i (×2, 77% O), 278 (77% O). In a polar crystal these are the transverse frequencies.", "An imaginary frequency means that in AM05 the crystal would distort along that vibration. Moving the atoms along the vibration at 38i cm⁻¹ would lower the space group to Cm or C2, or further, depending on how its components are combined.", "With an imaginary vibration, no element's frequency in step with its copies is given, nor the root mean square of all."], "on_the_method": {"caveats": ["An imaginary frequency means that in AM05 the crystal would distort along that vibration."]}}, "run_times": {"this_calculation": ["VASP, AM05 forces in one displaced cell for Γ phonons, 4 runs (4 atoms, spin-polarised): from 64 s (500 k-points) to 3.0 min (2,048 k-points) on 16 vCPUs, summing to 8.3 min."]}}